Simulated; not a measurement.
{"series": "Monolayers with Br on the site of an anion beside a vacancy on the site of an anion in the same plane of atoms", "what_changes": "the host", "about": "These values are gathered from the members' own records, and the series may have further members that aren't given here. A pair of members is compared in the methods that have both. The methods disagree on it if two put it in opposite orders, each by more than any stated margin, and it's otherwise too close to tell if one is within that margin. Signs are counted likewise. A percentage is null where the mean size is within the margin. Agreement between methods doesn't show that they're right.", "quantities": [{"quantity": "the neutral defect's formation energy, with every element from its own phase, in eV", "methods_and_checks": ["Plane-wave DFT, of single defects or pairs in free-standing monolayers, in cells of 72 to 252 sites at Γ, with no spin–orbit coupling. Each charge's lowest shape and spin was searched for, and charged cells are corrected to a lone defect. HSE06, r²SCAN+rVV10 and rev-vdW-DF2 are relaxed on their own lattices. The screened hybrid, whose exact exchange follows the sheet's screening, is a single point on HSE06's structure. X_Y is X on a site of Y, v a vacancy, ad an adatom and i an interstitial. The levels missed their lab check, by about 15% of the gap against 12 that were measured on substrates, and ordered those no better than chance. HSE06's type of doping was right in 24 of 26 cases. No formation energy was checked against a measurement."], "members": [{"member": "Br_S–v_S in MoS₂", "HSE06": 4.06, "r²SCAN+rVV10": 4.14, "rev-vdW-DF2": 4.14}, {"member": "Br_S–v_S in WS₂", "HSE06": 4.78, "r²SCAN+rVV10": 4.8, "rev-vdW-DF2": 4.7}, {"member": "Br_Se–v_Se in WSe₂", "HSE06": 4.28, "r²SCAN+rVV10": 4.19, "rev-vdW-DF2": 3.98}, {"member": "Br_Se–v_Se in MoSe₂", "HSE06": 3.72, "r²SCAN+rVV10": 3.71, "rev-vdW-DF2": 3.61}, {"member": "Br_Te–v_Te in MoTe₂", "HSE06": 2.82, "r²SCAN+rVV10": 2.78, "rev-vdW-DF2": 2.75}, {"member": "Br_Se–v_Se in PtSe₂", "note": "The defect overlaps its images, so this value depends on the cell's size. In r²SCAN+rVV10 it moves by +0.17 eV from Γ to the zone's boundary. At the charge 0, r²SCAN+rVV10 has another shape or spin than HSE06, and rev-vdW-DF2 starts from that.", "HSE06": 2.68, "r²SCAN+rVV10": 2.72, "rev-vdW-DF2": 2.49}], "agreement": {"margin": 0.1, "all methods": {"on_each_member's_sign": {"agree": 6, "disagree": 0}, "on_each_pair's_order": {"agree": 13, "disagree": 1, "too_close_to_tell": 1}}, "r²SCAN+rVV10 against HSE06": {"on_each_member's_sign": {"agree": 6, "disagree": 0}, "on_each_pair's_order": {"agree": 13, "disagree": 0, "too_close_to_tell": 2}, "mean_difference": 0.0, "mean_absolute_difference_as_percent_of_the_mean_size": 1.3, "mean_absolute_difference_in_changes_between_members_as_percent_of_their_mean_size": 7.4}, "rev-vdW-DF2 against HSE06": {"on_each_member's_sign": {"agree": 6, "disagree": 0}, "on_each_pair's_order": {"agree": 14, "disagree": 1}, "mean_difference": -0.112, "mean_absolute_difference_as_percent_of_the_mean_size": 3.7, "mean_absolute_difference_in_changes_between_members_as_percent_of_their_mean_size": 15.0}}}, {"quantity": "the (+1/0) level, in eV above the middle of each method's own gap", "methods_and_checks": ["Plane-wave DFT, of single defects or pairs in free-standing monolayers, in cells of 72 to 252 sites at Γ, with no spin–orbit coupling. Each charge's lowest shape and spin was searched for, and charged cells are corrected to a lone defect. HSE06, r²SCAN+rVV10 and rev-vdW-DF2 are relaxed on their own lattices. The screened hybrid, whose exact exchange follows the sheet's screening, is a single point on HSE06's structure. X_Y is X on a site of Y, v a vacancy, ad an adatom and i an interstitial. The levels missed their lab check, by about 15% of the gap against 12 that were measured on substrates, and ordered those no better than chance. HSE06's type of doping was right in 24 of 26 cases. No formation energy was checked against a measurement."], "members": [{"member": "Br_S–v_S in MoS₂", "note": "HSE06's gap is 2.22 eV.", "HSE06": -0.32, "screened hybrid": -0.28, "r²SCAN+rVV10": -0.28, "rev-vdW-DF2": -0.22}, {"member": "Br_S–v_S in WS₂", "note": "HSE06's gap is 2.36 eV.", "HSE06": -0.22, "screened hybrid": -0.22, "r²SCAN+rVV10": -0.22, "rev-vdW-DF2": -0.22}, {"member": "Br_Se–v_Se in WSe₂", "note": "HSE06's gap is 2.08 eV.", "HSE06": -0.26, "screened hybrid": -0.25, "r²SCAN+rVV10": -0.24, "rev-vdW-DF2": -0.22}, {"member": "Br_Se–v_Se in MoSe₂", "note": "HSE06's gap is 1.98 eV.", "HSE06": -0.4, "screened hybrid": -0.33, "r²SCAN+rVV10": -0.3, "rev-vdW-DF2": -0.23}, {"member": "Br_Te–v_Te in MoTe₂", "note": "HSE06's gap is 1.57 eV.", "HSE06": -0.43, "screened hybrid": -0.3, "r²SCAN+rVV10": -0.28, "rev-vdW-DF2": -0.14}, {"member": "Br_Se–v_Se in PtSe₂", "note": "HSE06's gap is 1.98 eV. At the charge 0, r²SCAN+rVV10 has another shape or spin than HSE06, and rev-vdW-DF2 starts from that.", "HSE06": -0.21, "screened hybrid": -0.13, "r²SCAN+rVV10": -0.1, "rev-vdW-DF2": -0.07}], "agreement": {"margin": 0.1, "all methods": {"on_each_member's_sign": {"agree": 5, "disagree": 0, "too_close_to_tell": 1}, "on_each_pair's_order": {"agree": 2, "disagree": 0, "too_close_to_tell": 13}}, "screened hybrid against HSE06": {"on_each_member's_sign": {"agree": 6, "disagree": 0}, "on_each_pair's_order": {"agree": 4, "disagree": 0, "too_close_to_tell": 11}, "mean_difference": 0.055, "mean_absolute_difference_as_percent_of_the_mean_size": 17.9, "mean_absolute_difference_in_changes_between_members_as_percent_of_their_mean_size": 52.4}, "r²SCAN+rVV10 against HSE06": {"on_each_member's_sign": {"agree": 5, "disagree": 0, "too_close_to_tell": 1}, "on_each_pair's_order": {"agree": 3, "disagree": 0, "too_close_to_tell": 12}, "mean_difference": 0.07, "mean_absolute_difference_as_percent_of_the_mean_size": 22.8, "mean_absolute_difference_in_changes_between_members_as_percent_of_their_mean_size": 63.5}, "rev-vdW-DF2 against HSE06": {"on_each_member's_sign": {"agree": 5, "disagree": 0, "too_close_to_tell": 1}, "on_each_pair's_order": {"agree": 2, "disagree": 0, "too_close_to_tell": 13}, "mean_difference": 0.123, "mean_absolute_difference_as_percent_of_the_mean_size": 40.2, "mean_absolute_difference_in_changes_between_members_as_percent_of_their_mean_size": 110.6}}}, {"quantity": "the (0/-1) level, in eV above the middle of each method's own gap", "methods_and_checks": ["Plane-wave DFT, of single defects or pairs in free-standing monolayers, in cells of 72 to 252 sites at Γ, with no spin–orbit coupling. Each charge's lowest shape and spin was searched for, and charged cells are corrected to a lone defect. HSE06, r²SCAN+rVV10 and rev-vdW-DF2 are relaxed on their own lattices. The screened hybrid, whose exact exchange follows the sheet's screening, is a single point on HSE06's structure. X_Y is X on a site of Y, v a vacancy, ad an adatom and i an interstitial. The levels missed their lab check, by about 15% of the gap against 12 that were measured on substrates, and ordered those no better than chance. HSE06's type of doping was right in 24 of 26 cases. No formation energy was checked against a measurement."], "members": [{"member": "Br_S–v_S in MoS₂", "note": "HSE06's gap is 2.22 eV.", "HSE06": 0.81, "screened hybrid": 0.85, "r²SCAN+rVV10": 0.82, "rev-vdW-DF2": 0.86}, {"member": "Br_S–v_S in WS₂", "note": "HSE06's gap is 2.36 eV.", "HSE06": 0.86, "screened hybrid": 0.85, "r²SCAN+rVV10": 0.82, "rev-vdW-DF2": 0.73}, {"member": "Br_Se–v_Se in WSe₂", "note": "HSE06's gap is 2.08 eV.", "HSE06": 0.7, "screened hybrid": 0.7, "r²SCAN+rVV10": 0.68, "rev-vdW-DF2": 0.6}, {"member": "Br_Se–v_Se in MoSe₂", "note": "HSE06's gap is 1.98 eV.", "HSE06": 0.63, "screened hybrid": 0.69, "r²SCAN+rVV10": 0.69, "rev-vdW-DF2": 0.73}, {"member": "Br_Te–v_Te in MoTe₂", "note": "HSE06's gap is 1.57 eV.", "HSE06": 0.45, "screened hybrid": 0.5, "r²SCAN+rVV10": 0.5, "rev-vdW-DF2": 0.6}, {"member": "Br_Se–v_Se in PtSe₂", "note": "HSE06's gap is 1.98 eV. At the charge 0, r²SCAN+rVV10 has another shape or spin than HSE06, and rev-vdW-DF2 starts from that.", "HSE06": 0.6, "screened hybrid": 0.64, "r²SCAN+rVV10": 0.65, "rev-vdW-DF2": 0.62}], "agreement": {"margin": 0.1, "all methods": {"on_each_member's_sign": {"agree": 6, "disagree": 0}, "on_each_pair's_order": {"agree": 8, "disagree": 0, "too_close_to_tell": 7}}, "screened hybrid against HSE06": {"on_each_member's_sign": {"agree": 6, "disagree": 0}, "on_each_pair's_order": {"agree": 11, "disagree": 0, "too_close_to_tell": 4}, "mean_difference": 0.03, "mean_absolute_difference_as_percent_of_the_mean_size": 4.9, "mean_absolute_difference_in_changes_between_members_as_percent_of_their_mean_size": 18.2}, "r²SCAN+rVV10 against HSE06": {"on_each_member's_sign": {"agree": 6, "disagree": 0}, "on_each_pair's_order": {"agree": 11, "disagree": 0, "too_close_to_tell": 4}, "mean_difference": 0.0183, "mean_absolute_difference_as_percent_of_the_mean_size": 5.7, "mean_absolute_difference_in_changes_between_members_as_percent_of_their_mean_size": 27.3}, "rev-vdW-DF2 against HSE06": {"on_each_member's_sign": {"agree": 6, "disagree": 0}, "on_each_pair's_order": {"agree": 8, "disagree": 0, "too_close_to_tell": 7}, "mean_difference": 0.015, "mean_absolute_difference_as_percent_of_the_mean_size": 13.6, "mean_absolute_difference_in_changes_between_members_as_percent_of_their_mean_size": 73.8}}}]}